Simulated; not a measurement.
{"formula": "NiPt", "space_group": "Cm", "property": "magnetocrystalline anisotropy and orbital moments", "method": {"name": "r²SCAN with spin–orbit coupling, in the projected form, by second variation, summed by tetrahedra, without the spins' canting", "program": "dft", "known_error": "On 20 ferromagnetic metals in our tests, given their measured structures and orders, it had the measured easy direction for 16 and the anisotropy constant within a factor of two for 10, but another order can reverse its sign. r²SCAN has no unique form for spins that can tilt. On 60 random magnets with small cells, in the DFT code but with smearing, older PAW data and coarser k-meshes, the spin–orbit part in its multicollinear form, which we trust less, differed from the projected form's by a median of 21%, and had the other sign for 6."}, "notes": ["The anisotropy field is 2K/M, the magnetic hardness is √(K/μ₀M²), and the bound on the energy product is for a coercivity as large as that field.", "With so heavy an element, second variation can be a third off a self-consistent result.", "The anisotropy is for 0 K, and includes the dipolar energy. We haven't tested the orbital moments against measurements.", "An element's sites are numbered as they come in the structure.", "The remaining notes are on the crystal's structure and ground state.", "r²SCAN can give a metal moments that are too large, or that the real one lacks, and can choose the wrong order."], "caution": "The crystal's structure or ground state is in some doubt; see the notes after the results.", "structure": {"cell": {"a": 8.807, "b": 2.705, "c": 7.324, "beta": 114.31}, "sites": [["Ni", "2a", 0, 0, 0], ["Ni", "2a", 0.0038, 0, 0.4948], ["Ni", "2a", 0.3452, 0, 0.1724], ["Pt", "2a", 0.344, 0, 0.6644], ["Pt", "2a", 0.6618, 0, 0.3167], ["Pt", "2a", 0.6761, 0, 0.8504]], "relaxed_in": "r²SCAN", "starting_structure": "a calculated one from the Alexandria database"}, "values": {"anisotropy_constant_MJ_per_m3": 2.37, "anisotropy_energy_meV_per_magnetic_atom": 0.39, "easy_axis": "[1 0 0.39]", "hard_axis": "b", "direction_is_clear_of_the_k_point_error": true, "anisotropy_field_T": 11, "magnetic_hardness_parameter": 3.14, "bound_on_the_energy_product_kJ_per_m3": 60, "spin_magnetisation_T": 0.55, "orbital_moments_μB": {"spins along [1 0 0.39]": {"Ni1": 0.025, "Ni2": 0.03, "Ni3": 0.044, "Pt1": 0.059, "Pt2": 0.075, "Pt3": 0.094}, "spins along [0.09 0 1]": {"Ni1": 0.031, "Ni2": 0.029, "Ni3": 0.027, "Pt1": 0.06, "Pt2": 0.087, "Pt3": 0.1}}}, "measured": ["Measured on NiPt (disordered, Fm-3m): saturation moment per atom 0.25 μB (disordered, vibrating sample magnetometer)."], "ground_state": {"method": "r²SCAN", "program": "dft", "energy_above_hull_meV_per_atom": 39, "magnetic_order": "ferromagnetic"}, "notes_on_the_results": {"notes": ["Spin–orbit coupling is added to the collinear state by second variation. In r²SCAN the spin moments within atomic spheres are Ni1 0.92, Ni2 1.02, Ni3 1.07, Pt1 0.32, Pt2 0.34, Pt3 0.33 μB. The magnetic atoms are taken to be those of Ni1, Ni2 and Ni3.", "The easiest direction is [1 0 0.39]. Spins along [0.09 0 1] cost 0.392 meV per magnetic atom more, and along b, the hardest, 0.786. The barrier between the first two is K = 2.37 MJ/m³, to within about 0.25 from the k-points and how they are summed.", "In meV per magnetic atom, the energy along [0.09 0 1] less that along [1 0 0.39] is made of +0.392 from spin–orbit coupling in second variation with smearing, −0.001 from removing the smearing and +0.000 from the dipolar fields between the atoms (without a sample's shape). Half the change in each element's spin–orbit energy is Ni −0.007, Pt +0.327. That splits what two elements cause together equally between them, and would add up to the first part if second order were exact.", "Orbital moments are means over a site's atoms, projected on orthogonalised (Löwdin) atomic orbitals, in second variation, and positive where parallel to the atom's spin.", "The dipolar part is summed over the spin density of the run without spin–orbit coupling. It leaves out each atom's field on itself, taking an atom to be all the points that lie nearest to it.", "In its projected form, r²SCAN sees the spin density only along the direction that is being tested, so a tilt of the spins away from that direction has no exchange field. Symmetry lets the spins cant when they lie along some of these directions. The projected form leaves out the energy of that canting, which can exceed the whole anisotropy, and reverse its sign.", "The finest k-mesh has 14,580 points. The directions' energies are summed on it by tetrahedra, which have no smearing but converge more slowly with the k-mesh. The density, the spin and orbital moments and the elements' shares have a Gaussian smearing of 0.1 eV. The PAW data and the cutoff, of 627 eV, are the defaults of the DFT code.", "The remaining notes are on the crystal's structure and ground state.", "The crystal's relaxation moved far from the starting structure.", "The crystal lies 39 meV per atom above another structure of this formula, one from the Materials Project in space group P4/mmm."]}, "run_times": {"this_property": ["r²SCAN single point (6 atoms, 540 k-points, spin-polarised): 31 s on 8 vCPUs (Intel Xeon).", "NumPy and SciPy, dipolar sum over the spin density: 1 s on 8 vCPUs (Intel Xeon).", "r²SCAN single point with force-theorem magnetic anisotropy, continued from the converged state, 2 runs (6 atoms, 540 k-points, spin-polarised): 4.0 min (4,320-point k-mesh for the non-self-consistent bands) and 11 min (14,580-point k-mesh for the non-self-consistent bands) on 8 vCPUs (Intel Xeon).", "Together these used 2.1 vCPU-hours."]}}